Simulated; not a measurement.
{"formula": "Sr2Cu3ZnSn4", "space_group": "P-4m2", "property": "electric field gradients and quadrupole couplings", "method": {"name": "r²SCAN", "program": "dft", "known_error": "In our tests on 74 crystals, 83 quadrupole couplings of various elements lay typically 10% from the measured ones, and within 25% four times in five, though small ones can be far off."}, "notes": ["The gradients are for atoms at rest. Vzz is the tensor's principal value of largest size. A coupling is the size of eQVzz/h, for the isotope's tabulated quadrupole moment Q (Stone, IAEA, INDC(NDS)-0833, 2021). A site's number counts its element's sites in the structure's order.", "Spin–orbit coupling is left out, which can move the gradients at and beside Sn. In our tests it moved some heavy elements' by next to nothing, and Bi's in Bi₂Se₃ by over half."], "caution": "Some of these results are doubtful; see the notes after them.", "values": {"sites": {"Sr": {"Vzz_1e21_V_per_m2": 2.54, "asymmetry": 0.38, "isotope": "87Sr", "quadrupole_coupling_size_MHz": 18.7, "highest_NQR_line_MHz": 3.08}, "Cu1": {"Vzz_1e21_V_per_m2": -1.19, "asymmetry": 0.0, "Vzz_axis": "along c", "isotope": "63Cu", "quadrupole_coupling_size_MHz": 6.32, "highest_NQR_line_MHz": 3.16}, "Cu2": {"Vzz_1e21_V_per_m2": -1.59, "asymmetry": 0.03, "Vzz_axis": "along c (towards a neighbouring Sn)", "isotope": "63Cu", "quadrupole_coupling_size_MHz": 8.46, "highest_NQR_line_MHz": 4.23}, "Zn": {"Vzz_1e21_V_per_m2": -1.88, "asymmetry": 0.0, "isotope": "67Zn", "quadrupole_coupling_size_MHz": 5.54, "highest_NQR_line_MHz": 1.66}, "Sn1": {"Vzz_1e21_V_per_m2": -17.0, "asymmetry": 0.0}, "Sn2": {"Vzz_1e21_V_per_m2": -15.9, "asymmetry": 0.0}, "Sn3": {"Vzz_1e21_V_per_m2": -1.51, "asymmetry": 0.59}}}, "structure": {"cell": {"a": 4.51, "c": 11.065}, "sites": [["Sr", "2g", 0, 0.5, 0.2457], ["Cu", "1a", 0, 0, 0], ["Cu", "2g", 0, 0.5, 0.6331], ["Zn", "1b", 0.5, 0.5, 0], ["Sn", "1c", 0.5, 0.5, 0.5], ["Sn", "1d", 0, 0, 0.5], ["Sn", "2g", 0, 0.5, 0.8674]], "relaxed_in": "r²SCAN", "starting_structure": "a calculated one from the Alexandria database"}, "ground_state": {"method": "r²SCAN", "program": "dft", "energy_above_hull_meV_per_atom": 22, "magnetic_order": "none"}, "notes_on_the_results": {"notes": ["At Cu2, a coarser mesh of k-points changes the gradient by 6%.", "By Löwdin's projections, Cu1's d orbitals hold 9.76 electrons, and dxy + dx²−y² − (dxz + dyz)/2 − dz² is +0.01, with z along the axis of Vzz; Cu2's d orbitals hold 9.74 electrons, and dxy + dx²−y² − (dxz + dyz)/2 − dz² is 0.00, with z along the axis of Vzz. These counts move charge from anions to cations, so they compare only between sites with like neighbours, and to about 0.03 electron. A positive imbalance makes Vzz more positive, but uneven p orbitals, which aren't counted, often outweigh it.", "At Sr, Zn, Sn1, Sn2 and Sn3, a coarser mesh of k-points may change the gradient by up to a quarter, or by 0.04 × 10²¹ V/m² where it is small."]}, "run_times": {"this_property": ["r²SCAN single point with electric field gradients (10 atoms, 1,690 k-points): 29 s on 16 vCPUs (AMD EPYC).", "r²SCAN single point with electric field gradients (10 atoms, 784 k-points): 63 s on 4 vCPUs (AMD EPYC).", "r²SCAN single point (10 atoms, 384 k-points): 56 s on 4 vCPUs (Intel Xeon).", "Together these used 16 vCPU-minutes."]}}